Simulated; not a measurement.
{"formula": "Sc4RhAu3", "space_group": "Pmmm", "property": "orbital make-up of the electronic states", "method": {"name": "r²SCAN, with Löwdin's projections of the states", "program": "our DFT code", "known_error": "In our tests on 61 crystals, our DFT code and VASP agreed within 0.05 eV on a centre and 1 point on a share nine times in ten, but another choice of orbitals often changes a share by 10 to 60% of itself, and typically moves a centre by 0.1 eV, or by 0.3 for an early metal's d and 0.7 for a metal's p."}, "notes": ["Our DFT code projects the states on free atoms' orbitals, made orthogonal by Löwdin's method, and our own script averages over energy, so counts and shares are approximate.", "A shell's centre is the mean energy of the middle 80% of its filled states, over all its element's atoms, and its marks are the means around their 10% and 90% points. Its count includes its share of the bonds, so a formally empty shell has one too.", "Energies are from the Fermi level, and states are counted down to −12 eV, or −17 for Sc 3d. A shell may have gaps between its marks, so its centre is a mean and needn't be a level. Weight in a distant band can pull a mark far out, and the centre too.", "Densities of states are of both spins, and are converged to about 5%, except beside narrow peaks and in dips. Those at the Fermi level are averaged over about 0.1 eV, so beside a steep edge they take in its tail.", "The rest of the states lies in shells that aren't named, such as most elements' outer s, or in no orbital, as between the atoms. Most metals' empty p shells aren't projected on, so their neighbours' counts and shares take in part of that weight.", "The d shell of Sc is wide enough to take in part of the neighbours' states, so its weight in the filled states and at the Fermi level can be too high.", "These states are calculated without spin–orbit coupling, which would split Au 5d."], "values": {"filled_shells": {"Sc 3d": {"electrons_per_atom": 1.8, "centre_eV": -2.53, "lower_mark_eV": -5.8, "upper_mark_eV": -0.3}, "Rh 4d": {"electrons_per_atom": 8.5, "centre_eV": -2.66, "lower_mark_eV": -3.8, "upper_mark_eV": -1.7}, "Au 5d": {"electrons_per_atom": 9.6, "centre_eV": -5.32, "lower_mark_eV": -6.0, "upper_mark_eV": -4.1}}, "states_at_the_fermi_level_per_eV_per_atom": 0.65, "mean_states_per_eV_per_atom_in_ranges_from_the_fermi_level": {"−1.5 to 0 eV": 0.48, "−0.3 to 0 eV": 0.56, "0 to 0.3 eV": 0.72, "0 to 1.5 eV": 1.12}, "shares_at_the_fermi_level_percent": {"Sc 3d": 56, "Rh 4d": 10, "Au 5d": 6, "the rest": 28}, "states_at_the_fermi_level_per_eV_per_atom_of_its_element": {"Sc 3d": 0.73, "Rh 4d": 0.5, "Au 5d": 0.11}}, "structure": {"cell": {"a": 3.344, "b": 4.744, "c": 9.431}, "sites": [["Sc", "1a", 0, 0, 0], ["Sc", "1c", 0, 0, 0.5], ["Sc", "2r", 0, 0.5, 0.2379], ["Rh", "1f", 0.5, 0.5, 0], ["Au", "1h", 0.5, 0.5, 0.5], ["Au", "2s", 0.5, 0, 0.2466]], "relaxed_in": "r²SCAN", "starting_structure": "a calculated one from the Alexandria database"}, "ground_state": {"method": "r²SCAN", "program": "our DFT code", "energy_above_hull_meV_per_atom": 29, "magnetic_order": "none"}, "notes_on_the_results": {"notes": ["Within 1.5 eV of the Fermi level the density of states, per eV and atom and averaged over about 0.1 eV, is highest (1.63) at +1.30 eV. Within 1.5 eV of the Fermi level it is lowest (0.29) at −1.45 eV."]}, "run_times": {"this_property": ["Our DFT code, r²SCAN single point with density of states (8 atoms, 352 k-points, 1,960-point k-mesh for the density of states): 22 s on 16 vCPUs (AMD EPYC)."]}}